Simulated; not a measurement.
{"formula": "Rb2TiO3", "space_group": "Cmcm", "property": "Bader charges", "method": {"name": "r²SCAN, with Bader's analysis of the density", "program": "our DFT code", "known_error": "In our tests on over 100 crystals, our DFT code's and VASP's mean charges of an element differed by 0.01 e in the median, and by about 0.3 e at most, in perchlorates, where our DFT code's match a calculation with all the electrons."}, "notes": ["Sites are numbered by element in the order of the structure's list, and are given only where an element's atoms differ by 0.05 e or more.", "A Bader charge is not an oxidation state: in a salt it's usually smaller, and in an alloy it also counts how the atoms share the space.", "Our own script averages the atoms' charges, and gives any maximum of the density on a bond between two like atoms of a non-metal or metalloid to those atoms.", "The remaining notes are on the crystal's structure and ground state.", "In a wide-gap oxide of Ti, V, Nb, Ta, Mo or W, the gap in r²SCAN is typically 0 to 15% below the measured edge of absorption, by our tests."], "values": {"mean_charges_e": {"Rb": 0.84, "Ti": 2.21, "O": -1.3}, "charges_of_unlike_sites_e": {"O1": -1.26, "O2": -1.32}, "mean_basin_volumes_Å3": {"Rb": 24.0, "Ti": 7.7, "O": 16.3}}, "structure": {"cell": {"a": 10.479, "b": 7.288, "c": 5.482}, "sites": [["Rb", "8g", 0.1618, 0.1496, 0.25], ["Ti", "4c", 0, 0.581, 0.25], ["O", "4c", 0, 0.8234, 0.25], ["O", "8e", 0.3795, 0, 0]], "relaxed_in": "r²SCAN", "starting_structure": "a calculated one from the Open Quantum Materials Database"}, "ground_state": {"method": "r²SCAN", "program": "our DFT code", "energy_above_hull_meV_per_atom": 0, "magnetic_order": "none"}, "run_times": {"this_property": ["Our DFT code, r²SCAN single point with Bader charges (12 atoms, 192 k-points): 23 s on 4 vCPUs (Intel Xeon)."]}}